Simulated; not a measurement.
{"title": "AsH₂C(CH₃)₃(g) → AsHC(CH₃)₃* + H*, at the two atoms of one dimer (bare As and bare As) on AlAs(001)-c(4×4)β", "sort": "dissociative adsorption", "process": "epitaxy on AlAs from the vapour, or its doping, pretreatment or contamination", "equation": "AsH₂C(CH₃)₃(g) → AsHC(CH₃)₃* + H*", "surface": "AlAs(001)-c(4×4)β: blocks of three As dimers on a whole layer of As. It is clean. The site is the two atoms of one dimer (As and As), which are bare. That dimer is the middle one of its block. In the equation, * marks a group on the surface.", "molecules": ["tert-butylarsine"], "series": [{"series": "dissociative adsorption, as the crystal changes (reaction: AsH₂C(CH₃)₃(g) → AsHC(CH₃)₃* + H*; face: (001)-c(4×4)β; cover of the other sites: none; at the two atoms of one dimer (bare As and bare As))", "what_changes": "the crystal", "here": "AlAs"}, {"series": "dissociative adsorption, as the reaction changes (crystal: AlAs; face: (001)-c(4×4)β; cover of the other sites: none; at the two atoms of one dimer (bare As and bare As))", "what_changes": "the reaction", "here": "AsH₂C(CH₃)₃(g) → AsHC(CH₃)₃* + H*"}, {"series": "dissociative adsorption, as the face changes (reaction: AsH₂C(CH₃)₃(g) → AsHC(CH₃)₃* + H*; crystal: AlAs; cover of the other sites: none)", "what_changes": "the face", "here": "(001)-c(4×4)β, at the two atoms of one dimer (bare As and bare As)"}], "method": {"slab": "The slab has 8 atomic layers, and was built at the bulk's r²SCAN+rVV10 lattice constants. Its lowest two layers are held, as is the underside's ending of H on three dangling bonds in four. The top's reconstruction and cover were chosen, and weren't tested against others. For this record DFT relaxed all but the 28 held atoms of the slab's 74 (Al₂₄As₃₈H₁₂), in a periodic cell of 11.33 by 11.33 Å at 90° (1.28 nm²) that is 30 Å high.", "dft": "Plane-wave PAW DFT in our DFT code, with a cutoff of 510 eV (around which the plane waves fade out), a 2×2 mesh of k-points shifted from Γ by 0.5 and 0.5 of a step, Gaussian smearing of 0.02 eV and a dipole correction. Each gas is one molecule in a box, at the same cutoff. Structures were converged on r²SCAN+rVV10's own forces, to 0.03 eV/Å unless a doubt says otherwise, by our optimiser, in which a learned potential only chooses the next point. Each energy is then a single point with a search for lower electronic states, magnetic ones included. The values in HSE06-D3(BJ), rev-vdW-DF2 and RPBE are such single points on r²SCAN+rVV10's structures, and not those methods' own minima or saddles. RPBE has no dispersion term, so can put a state that dispersion binds, as it does a large adsorbed molecule, far too high.", "search": "Paths were searched with the potential PET-MAD (PET-MAD-S 1.6, learned from r²SCAN without spin), with D3(BJ) added. From 2 choices of reacting atoms it relaxed 112 poses with the bonds half made, tried to climb from 16 of them to saddles, and drove the bonds from 10 other starts, and found 8 paths, repeats included. 5 of the lowest paths were then tried in DFT. The record gives one that runs downhill from the gas if there is one, and otherwise the lowest, preferring those without side reactions. Each saddle has a negative curvature in DFT, and was followed down on both sides. A lower path, or another reaction altogether, may exist. Any barrier between the gas and the path's start wasn't searched for in DFT.", "zero_point_terms": "They are harmonic, from the vibrations of 10 atoms at and around the reacting bonds, with all the others held. Each is for r²SCAN+rVV10's own states, and needn't suit a method whose value is between others. None is given for a value whose free molecule isn't wholly among those atoms.", "warnings": "The optimiser's points go through the program's interface for dynamics, which can warn of a trajectory's energy whenever the search jumps to an unrelated structure. A real change of electronic state at a given structure shows against its single point, and is then listed as a doubt."}, "known_errors": ["This sort of step missed our check against measurements. Against 3 measured activation energies of hydrides' and HCl's sticking on Si(001) and Ge(001), with zero-point terms added and the lowest of our mechanisms for each, r²SCAN+rVV10 was off by 0.33 eV on average (98% of their mean size), and too low in each. On the same structures the error was 0.26 eV (77%) in HSE06-D3(BJ), 0.21 eV (62%) in rev-vdW-DF2, 0.19 eV (57%) in RPBE. An apparent activation energy of sticking is only a rough measure of the saddle's energy from the gas.", "In 94 random steps of this kind, a second search with two to four times the tries found a path more than 0.1 eV lower, or one with no barrier, in 6, where barriers averaged 1.0 eV. Six slower ones hadn't ended, and neither search can find a mechanism that wasn't among its routes.", "On our structures, mostly of non-metals, VASP's single points repeated 133 of r²SCAN+rVV10's barriers to 0.008 eV on average (1% of their mean size), and 159 reaction energies to 0.012 eV (1%). A finer k-mesh moved such values by under 0.01 eV on average (under 1%), and by 0.17 eV at most.", "Energies are electronic ones, extrapolated to no smearing, with no zero-point, thermal or entropy terms and no spin–orbit coupling. They hold for this slab and coverage, and the slab's size wasn't varied for this case."], "doubts": ["Some of these results are doubtful; see the notes after them."], "reacting_bonds": {"site_and_mechanism": "AsHC(CH₃)₃ goes to a surface As atom and H to the other", "bonds_to_form": ["As75–As4", "H89–As6"], "bonds_to_break": ["As75–H89"], "bonds_free_to_break_or_stay": ["As4–As6"]}, "outcome": "One saddle was found on the path.", "values": [{"quantity": "barrier", "definition": "The energy of the saddle less that of the adsorbed complex. The path itself starts 0.19 eV above the latter, and no barrier between those two was calculated.", "eV": {"r²SCAN+rVV10": 1.76, "HSE06-D3(BJ)": 1.9, "rev-vdW-DF2": 1.65, "RPBE": 1.65}, "agreement": "The slab's 3 methods with dispersion span 0.25 eV, or 14% of r²SCAN+rVV10's value.", "zero_point_term_to_add_eV": {"r²SCAN+rVV10": -0.07}}, {"quantity": "saddle's energy from the gas", "definition": "The energy of the saddle less that of the reactants apart. It's negative where the saddle lies below the gas's level.", "eV": {"r²SCAN+rVV10": 1.27, "HSE06-D3(BJ)": 1.18, "rev-vdW-DF2": 1.19, "RPBE": 1.91}, "agreement": "The slab's 3 methods with dispersion agree on the sign, and span 0.09 eV, or 7% of r²SCAN+rVV10's value. RPBE, without dispersion, has the same sign as r²SCAN+rVV10."}, {"quantity": "reverse barrier", "definition": "The energy of the saddle less that of the path's end.", "eV": {"r²SCAN+rVV10": 0.5, "HSE06-D3(BJ)": 0.59, "rev-vdW-DF2": 0.4, "RPBE": 0.44}, "agreement": "The slab's 3 methods with dispersion span 0.19 eV, or 38% of r²SCAN+rVV10's value.", "zero_point_term_to_add_eV": {"r²SCAN+rVV10": -0.06}}, {"quantity": "largest rise", "definition": "Each method's own largest rise from one state to a later one, between the reactants and the products, among the states that it calculated. In r²SCAN+rVV10 it's from the adsorbed complex to the saddle.", "eV": {"r²SCAN+rVV10": 1.76, "HSE06-D3(BJ)": 1.9, "rev-vdW-DF2": 1.65, "RPBE": 1.91}, "agreement": "The slab's 3 methods with dispersion span 0.25 eV, or 14% of r²SCAN+rVV10's value.", "zero_point_term_to_add_eV": {"r²SCAN+rVV10": -0.07}}, {"quantity": "adsorption energy", "definition": "The energy of the adsorbed complex less that of the reactants apart. It's negative where the gas binds, before it reacts. Only places near the reacting sites were searched.", "eV": {"r²SCAN+rVV10": -0.5, "HSE06-D3(BJ)": -0.71, "rev-vdW-DF2": -0.46, "RPBE": 0.26}, "agreement": "The slab's 3 methods with dispersion agree on the sign, and span 0.25 eV, or 50% of r²SCAN+rVV10's value. RPBE, without dispersion, has the opposite sign to r²SCAN+rVV10."}, {"quantity": "reaction energy", "definition": "The energy of the path's end less that of the reactants apart. It's negative where the step releases energy. The product is the minimum in which this path ends, and may not be the lowest.", "eV": {"r²SCAN+rVV10": 0.77, "HSE06-D3(BJ)": 0.6, "rev-vdW-DF2": 0.78, "RPBE": 1.48}, "agreement": "The slab's 3 methods with dispersion agree on the sign, and span 0.18 eV, or 23% of r²SCAN+rVV10's value. RPBE, without dispersion, has the same sign as r²SCAN+rVV10."}, {"quantity": "reaction energy to the lowest product found", "definition": "The same equation's energy, to the lowest product of a separate search over sites and conformers, which a learned potential proposed and DFT relaxed. No path to that product was calculated. This case's series take this value. Its route or site, before it relaxed: AsHC(CH₃)₃ goes to a surface As atom and H to the other. In it As4 is bonded to As75, As10 and As11; As6 is bonded to H89, As14 and As12; As75 is bonded to H90, C76 and As4; H89 is bonded to As6.", "eV": {"r²SCAN+rVV10": -0.73, "HSE06-D3(BJ)": -0.99, "rev-vdW-DF2": -0.6, "RPBE": 0.17}, "agreement": "The slab's 3 methods with dispersion agree on the sign, and span 0.39 eV, or 53% of r²SCAN+rVV10's value. RPBE, without dispersion, has the opposite sign to r²SCAN+rVV10."}], "rate_constants": {"about": "log₁₀ of rates in s⁻¹ over one saddle at one site, by harmonic transition-state theory. Each takes its method's energies, and r²SCAN+rVV10's quantum vibrations of the atoms that the zero-point terms cover, with those under 50 cm⁻¹ raised to that. The spread is that of the methods with dispersion. It isn't the whole error, since tunnelling, other paths, anharmonic motion and the other atoms' entropy are left out. None is given where a barrier is too low for the theory, or from a molecule that the method binds by under 3kT. They haven't been checked against measurements, and aren't rates of growth or etching.", "tables": [{"of": "From the adsorbed complex over the saddle. The molecule can desorb instead, so this doesn't rank gases by how readily they react.", "rates": [{"celsius": 400, "log10_per_second": {"r²SCAN+rVV10": 0.2, "HSE06-D3(BJ)": -0.8, "rev-vdW-DF2": 1.0, "RPBE": null}, "spread_in_decades": 1.8}, {"celsius": 550, "log10_per_second": {"r²SCAN+rVV10": 2.5, "HSE06-D3(BJ)": 1.7, "rev-vdW-DF2": 3.2, "RPBE": null}, "spread_in_decades": 1.5}, {"celsius": 700, "log10_per_second": {"r²SCAN+rVV10": 4.1, "HSE06-D3(BJ)": 3.5, "rev-vdW-DF2": 4.7, "RPBE": null}, "spread_in_decades": 1.2}]}, {"of": "Backwards from the path's end over the saddle.", "rates": [{"celsius": 400, "log10_per_second": {"r²SCAN+rVV10": 9.7, "HSE06-D3(BJ)": 9.1, "rev-vdW-DF2": 10.5, "RPBE": 10.2}, "spread_in_decades": 1.4}, {"celsius": 550, "log10_per_second": {"r²SCAN+rVV10": 10.4, "HSE06-D3(BJ)": 9.9, "rev-vdW-DF2": 11.0, "RPBE": 10.8}, "spread_in_decades": 1.1}, {"celsius": 700, "log10_per_second": {"r²SCAN+rVV10": 10.8, "HSE06-D3(BJ)": 10.4, "rev-vdW-DF2": 11.3, "RPBE": 11.2}, "spread_in_decades": 0.9}]}]}, "states": {"about": "All of these are r²SCAN+rVV10's, unless a key names another method. An atom's number is its place in the cell, and a bonded neighbour is any atom within about 1.3 times the sum of the covalent radii, which at a saddle can be a mere contact. Energies count from the surface before the step, with any arriving gas far away. An imaginary wavenumber is from DFT's curvature along a direction that the optimiser's model gave, so its size is a lower limit. Stiff vibrations are the harmonic ones above 1300 cm⁻¹, of the atoms around the reacting bonds alone. Bader's charges are left out where their basins were doubtful, and on a slab with covalent bonds between like atoms, where their signs can mislead. Löwdin's are on another scale, and are too positive by the electrons that their orbitals miss, as their mean shows. A slab's gap and edges are those of the whole thin slab at its k-points, surface states and underside included, so they aren't the material's own. Those points omit Γ, so they can overstate even the slab's gap, and serve only to compare states. Where a molecule has no bound empty level, its LUMO is a state of its box. The dipole is the whole cell's, and is positive where its positive end is on top.", "in_order": [{"state": "the surface before the step", "is": "a minimum", "lengths_Å": {"As4–As6": 2.57}, "bonded_neighbours_Å": {"As4": "As10 2.50, As11 2.50, As6 2.57", "As6": "As14 2.50, As12 2.50, As4 2.57"}, "loewdin_charges_e": {"As4": 0.09, "As6": 0.09, "mean of all atoms": 0.03}, "gap_eV": {"r²SCAN+rVV10": 1.21, "HSE06-D3(BJ)": 1.67}, "band_edges_from_the_vacuum_eV": {"r²SCAN+rVV10": {"highest_filled": -5.33, "lowest_empty": -4.13}, "HSE06-D3(BJ)": {"highest_filled": -5.56, "lowest_empty": -3.9}}, "dipole_e_Å": -0.38}, {"state": "the arriving gas", "is": "a molecule of AsC₄H₁₁", "lengths_Å": {"As75–H89": 1.52}, "stiff_vibrations_per_cm": [2159, 2173], "bonded_neighbours_Å": {"As75": "H90 1.52, H89 1.52, C76 2.01", "H89": "As75 1.52"}, "loewdin_charges_e": {"As75": 0.2, "H89": 0.0, "mean of all atoms": 0.03}, "homo_lumo_gap_eV": {"r²SCAN+rVV10": 5.76, "HSE06-D3(BJ)": 5.99}}, {"state": "the adsorbed complex", "is": "a minimum off the path, the lowest that was found with the gas whole, which may lie at another site", "energy_eV": -0.5, "lengths_Å": {"As75–H89": 1.52, "As75–As6": 3.37, "As75–As8": 3.89}, "stiff_vibrations_per_cm": [2144, 2159], "bonded_neighbours_Å": {"As6": "As12 2.50, As14 2.50, As4 2.59", "As8": "Al16 2.45, Al17 2.45, As2 2.46", "As75": "H90 1.52, H89 1.52, C76 2.02", "H89": "As75 1.52"}, "loewdin_charges_e": {"As6": 0.11, "As8": -0.24, "As75": 0.2, "H89": -0.01, "mean of all atoms": 0.03}, "gap_eV": {"r²SCAN+rVV10": 1.21, "HSE06-D3(BJ)": 1.67}, "dipole_e_Å": -0.2}, {"state": "the path's start", "is": "a minimum", "energy_eV": -0.31, "lengths_Å": {"As75–As4": 4.37, "H89–As6": 2.89, "As75–H89": 1.53, "As4–As6": 2.59}}, {"state": "the saddle", "is": "a saddle", "energy_eV": 1.27, "lengths_Å": {"As75–As4": 2.87, "H89–As6": 1.56, "As75–H89": 2.33, "As4–As6": 2.52}, "angles_deg": {"H89–As75–As4": 68, "As6–As4–As75": 78, "As75–H89–As6": 121, "As4–As6–H89": 88}, "imaginary_wavenumber_per_cm": 529, "stiff_vibrations_per_cm": [1868, 2086], "bonded_neighbours_Å": {"As4": "As10 2.49, As6 2.52, As11 2.72, As75 2.87", "As6": "H89 1.56, As12 2.48, As4 2.52, As14 2.60", "As75": "H90 1.53, C76 2.03, As4 2.87", "H89": "As6 1.56"}, "loewdin_charges_e": {"As4": 0.14, "As6": 0.26, "As75": 0.06, "H89": 0.06, "mean of all atoms": 0.03}, "gap_eV": {"r²SCAN+rVV10": 0.96, "HSE06-D3(BJ)": 1.25}, "dipole_e_Å": -0.02}, {"state": "the path's end", "is": "a minimum", "energy_eV": 0.77, "lengths_Å": {"As75–As4": 2.53, "H89–As6": 1.51, "As75–H89": 3.38, "As4–As6": 2.51}, "stiff_vibrations_per_cm": [2136, 2196], "bonded_neighbours_Å": {"As4": "As6 2.51, As10 2.51, As75 2.53", "As6": "H89 1.51, As12 2.46, As4 2.51, As14 2.51", "As75": "H90 1.52, C76 2.04, As4 2.53", "H89": "As6 1.51"}, "loewdin_charges_e": {"As4": 0.14, "As6": 0.32, "As75": 0.16, "H89": 0.05, "mean of all atoms": 0.03}, "gap_eV": {"r²SCAN+rVV10": 0.78, "HSE06-D3(BJ)": 1.21}, "dipole_e_Å": 0.16, "other_bonds_since_the_reactants": "As4–As11 parted"}]}, "structures": {"about": "Positions in Å of the reacting groups and the atoms that hold them, with the vacuum along +z. The slab is periodic in its plane, so two bonded atoms may be printed a cell apart. The minima and saddles are r²SCAN+rVV10's.", "the path's start": "As4 6.20 6.22 16.71; As6 8.03 8.05 16.72; As10 7.19 4.40 15.29; As11 4.41 7.19 15.27; As12 9.83 7.07 15.30; As14 7.07 9.83 15.26; As75 8.99 5.80 20.05; C76 7.38 6.40 21.10; C77 7.85 6.62 22.54; H78 7.00 6.89 23.17; H79 8.31 5.72 22.96; H80 8.58 7.43 22.60; C81 6.77 7.68 20.54; H82 5.91 7.98 21.16; H83 7.48 8.50 20.53; H84 6.41 7.53 19.52; C85 6.37 5.26 21.04; H86 5.49 5.51 21.63; H87 6.04 5.08 20.01; H88 6.78 4.33 21.43; H89 8.31 5.96 18.69; H90 9.61 7.19 19.94", "the saddle": "As4 6.34 6.06 16.94; As6 8.00 7.91 16.55; As10 7.26 4.34 15.39; As11 4.43 7.16 15.35; As12 9.94 6.97 15.31; As14 7.01 9.95 15.27; As75 8.10 5.78 19.19; C76 6.82 6.80 20.40; C77 7.53 6.91 21.75; H78 6.85 7.37 22.48; H79 7.81 5.93 22.14; H80 8.42 7.53 21.69; C81 6.46 8.18 19.89; H82 5.76 8.66 20.59; H83 7.33 8.83 19.80; H84 5.95 8.15 18.92; C85 5.57 5.94 20.54; H86 4.88 6.41 21.25; H87 5.04 5.83 19.59; H88 5.80 4.94 20.91; H89 8.44 7.77 18.03; H90 9.31 6.68 19.46", "the path's end": "As4 6.72 6.11 17.23; As6 8.15 7.99 16.41; As10 7.36 4.37 15.53; As11 4.35 7.11 15.44; As12 10.07 6.97 15.25; As14 6.97 9.87 15.22; As75 8.19 5.61 19.23; C76 6.97 6.67 20.47; C77 7.73 6.71 21.80; H78 7.11 7.22 22.55; H79 7.94 5.70 22.17; H80 8.67 7.25 21.71; C81 6.68 8.09 20.00; H82 6.05 8.60 20.74; H83 7.59 8.67 19.89; H84 6.13 8.11 19.06; C85 5.68 5.88 20.62; H86 5.04 6.35 21.38; H87 5.10 5.85 19.69; H88 5.86 4.85 20.94; H89 8.66 8.59 17.70; H90 9.19 6.74 19.02"}, "notes_on_the_results": {"doubts": ["By the path's end, As4–As11 parted too. The equation doesn't show that, and the energies include it."]}, "run_times": ["relaxations with the learned potential PET-MAD and D3(BJ) (74 atoms): 19 s on 8 vCPUs (AMD EPYC).", "search for the step's paths with the learned potential PET-MAD and D3(BJ) (90 atoms): 1,953 s on 16 vCPUs (AMD EPYC).", "r²SCAN+rVV10 relaxation in our DFT code, with the learned potential PET-MAD choosing the steps, 7 runs (74 to 90 atoms): 67 to 364 s each on 16 vCPUs (AMD EPYC, Intel Xeon).", "r²SCAN+rVV10 single point in our DFT code, with a search for lower electronic states, 10 runs (74 to 90 atoms): 105 to 259 s each on 16 vCPUs (AMD EPYC, Intel Xeon, Intel Xeon 6975P-C).", "r²SCAN+rVV10 relaxation of a molecule in our DFT code, with the learned potential PET-MAD choosing the steps (16 atoms): 36 s on 8 vCPUs (AMD EPYC).", "r²SCAN+rVV10 single point of a molecule in our DFT code, with a search for lower electronic states (16 atoms): 24 s on 8 vCPUs (AMD EPYC).", "r²SCAN+rVV10 search for saddles and their ends in our DFT code, with the learned potential PET-MAD choosing the steps (90 atoms): 2,612 s on 16 vCPUs (Intel Xeon).", "rev-vdW-DF2 single point of a molecule in our DFT code, with a search for lower electronic states (16 atoms): 18 s on 8 vCPUs (AMD EPYC).", "RPBE single point of a molecule in our DFT code, with a search for lower electronic states (16 atoms): 15 s on 8 vCPUs (AMD EPYC).", "HSE06-D3(BJ) single point of a molecule in our DFT code, with a search for lower electronic states (16 atoms): 27 s on 8 vCPUs (AMD EPYC).", "rev-vdW-DF2 single point in our DFT code, with a search for lower electronic states, 2 runs (74 to 90 atoms): 106 to 196 s each on 16 vCPUs (AMD EPYC, AMD EPYC 9755).", "RPBE single point in our DFT code, with a search for lower electronic states, 2 runs (74 to 90 atoms): 100 to 104 s each on 16 vCPUs (AMD EPYC, AMD EPYC 9755).", "HSE06-D3(BJ) single point in our DFT code, with a search for lower electronic states, 2 runs (74 to 90 atoms): 23 to 34 s each on one H100.", "rev-vdW-DF2 single points on 3 structures in our DFT code, with a search for lower electronic states (90 atoms): 617 s on 16 vCPUs (AMD EPYC 9755).", "RPBE single points on 3 structures in our DFT code, with a search for lower electronic states (90 atoms): 478 s on 16 vCPUs (Intel Xeon).", "HSE06-D3(BJ) single points on 3 structures in our DFT code, with a search for lower electronic states (90 atoms): 69 s on one H100.", "r²SCAN+rVV10 force constants by finite differences in our DFT code, 4 runs (74 to 90 atoms): 380 to 1,464 s each on 16 vCPUs (AMD EPYC, Intel Xeon 6975P-C).", "r²SCAN+rVV10 force constants by finite differences in our DFT code (16 atoms): 74 s on 8 vCPUs (AMD EPYC).", "search for the lowest product with the learned potential PET-MAD and D3(BJ) (90 atoms): 331 s on 16 vCPUs (Intel Xeon).", "ωB97M-V single point in our DFT code, with a search for lower electronic states (90 atoms): 62 s on one H100."]}